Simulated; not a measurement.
{"formula": "BiAlRhO6", "space_group": "P-31c", "property": "plasma frequency and Fermi velocity", "method": {"name": "r²SCAN", "program": "The DFT code and BoltzTraP2 26.3.1", "known_error": "In our tests on 28 metals, its plasma frequencies missed the measured ones by 13% in the median and were mostly too high, most of all in the magnets Fe and FeSn, at 1.7 and 2.6 times the measured."}, "notes": ["BoltzTraP2 interpolated the bands from 140 irreducible k-points. The sums over the Fermi surface are at 300 K, without spin–orbit coupling. The plasma frequency is Drude's, unscreened. All electrons are taken to have one mean free path λ, which isn't calculated. Correlations that make electrons heavier are left out.", "These are the figures of the magnetic order that is given, and can change much with that order.", "The remaining notes are on the crystal's structure and ground state.", "Without a U, r²SCAN can turn an insulating oxide or halide with moments into a metal.", "The magnetic orders were compared without spin–orbit coupling, which is strong on Rh, and can change which is lowest.", "r²SCAN can give a metal moments that are too large, or that the real one lacks, and can choose the wrong order."], "caution": "Some of these results are doubtful; see the notes after them.", "values": {"plasma_frequency_eV": 1.27, "rms_fermi_velocity_1e5_m_per_s": 1.64, "resistivity_times_mean_free_path_1e-16_ohm_m2": 53.2, "lowest_plasma_frequency_eV": 1.2, "highest_plasma_frequency_eV": 1.41, "resistivity_times_mean_free_path_along_best_axis_1e-16_ohm_m2": 42.6, "resistivity_times_mean_free_path_along_worst_axis_1e-16_ohm_m2": 60.7, "spin_polarisation_of_current_percent": -79}, "structure": {"cell": {"a": 5.016, "c": 9.085}, "sites": [["Bi", "2b", 0, 0, 0], ["Al", "2c", "1/3", "2/3", 0.25], ["Rh", "2d", "2/3", "1/3", 0.25], ["O", "12i", 0.0102, 0.3634, 0.1346]], "relaxed_in": "r²SCAN", "starting_structure": "a calculated one from the Alexandria database"}, "ground_state": {"method": "r²SCAN", "program": "dft", "energy_above_hull_meV_per_atom": 81, "magnetic_order": "ferromagnetic"}, "notes_on_the_results": {"notes": ["The plasma frequency is 1.20 eV in the ab plane and 1.41 along c, with a root mean square of 1.27.", "The resistivity times λ is 60.7 × 10⁻¹⁶ Ω m² in the ab plane and 42.6 along c, with a harmonic mean of 53.2.", "The mean plasma frequency is 0.42 eV for the majority spin and 1.20 eV for the minority spin, which add in squares. In these sums the two spins have 0.00 and 0.25 states per eV and atom. With one relaxation time, the current's spin polarisation is 79%, in favour of the minority spin.", "In this method it has few carriers, whose number rests on a slight overlap of the bands, so these figures are only rough.", "The remaining notes are on the crystal's structure and ground state.", "The Rh ions lie on a symmetry axis and, by a rough count from the net moment, may have their d level partly filled. Uniform strains that split it led to no clearly lower state, but no run started from a Jahn–Teller distortion that alternates from ion to ion. So r²SCAN could have missed a gap that needs such a distortion, or an order of the orbitals or charges."]}, "run_times": {"this_property": ["r²SCAN single point with band energies, 3 runs (18 atoms, 600 k-points, spin-polarised): from 17 s (bands at 50 k-points) to 50 s (bands at 320 k-points) on 16 vCPUs (AMD EPYC), summing to 88 s.", "BoltzTraP2, band interpolation and Boltzmann transport, 2 runs (18 atoms): 4 s (10 bands, 50 irreducible k-points) and 4 s (11 bands, 140 irreducible k-points) on 4 vCPUs (AMD EPYC).", "Together these used 24 vCPU-minutes."]}}